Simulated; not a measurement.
{"formula": "PrP5", "space_group": "P2_1/m", "property": "refractive index and optical absorption", "method": {"name": "r²SCAN by independent particles, moved to HSE06's gap, without excitons, local fields, phonons or spin–orbit coupling", "program": "our DFT code"}, "notes": ["The 4f electrons of Pr are held in the core, so every transition from or to them is missing, and the real crystal can absorb light below these onsets.", "The onsets share the error of HSE06's gap. In our tests on six semiconductors with 4f electrons in the core, HSE06's gap was narrower than the measured one, mostly an edge of absorption, by 0.35 eV on average and by up to 0.6.", "Coordinates of k are in the reciprocal axes of the conventional cell.", "The remaining notes are on the crystal's structure and ground state.", "Pr is calculated as trivalent, with its 4f electrons held in the core, so their moment and levels are left out. Its PAW file is pslibrary's, regenerated with an added f projector that was set by agreement with VASP."], "caution": "Some of these results are doubtful; see the notes after them.", "values": {"refractive_index_at_long_wavelengths": 3.24, "electronic_permittivity": 10.5, "refractive_index_at_589_nm": 3.68, "refractive_index_at_589_nm_by_polarisation": {"at 3° from c": 3.46, "nearly perpendicular to the bc plane": 3.78, "along b": 3.79}, "birefringence_at_long_wavelengths": 0.167, "birefringence_at_589_nm": 0.33, "abbe_number": null, "onset_of_direct_absorption_at_1_per_μm_eV": 1.46, "onset_above_band_gap_eV": 0.93, "onset_of_direct_absorption_at_10_per_μm_eV": 2.21, "direct_absorption_at_589_nm_per_μm": 8.2, "efficiency_of_an_ideal_solar_cell_0.5_μm_thick_by_direct_absorption_percent": 6.6}, "structure": {"cell": {"a": 5.089, "b": 9.616, "c": 5.498, "beta": 102.16}, "sites": [["Pr", "2e", 0.0092, 0.25, 0.3495], ["P", "2e", 0.2954, 0.25, 0.9026], ["P", "4f", 0.2964, 0.5305, 0.4009], ["P", "4f", 0.3862, 0.5897, 0.0489]], "relaxed_in": "r²SCAN", "starting_structure": "a calculated one from the Materials Project"}, "ground_state": {"method": "r²SCAN", "program": "our DFT code", "energy_above_hull_meV_per_atom": 0, "magnetic_order_without_4f_moments": "none"}, "notes_on_the_results": {"notes": ["Every transition is moved up by 0.40 eV, which makes the least direct gap 1.44 eV, as in HSE06. The band gap in HSE06 is 0.53 eV, and without phonons nothing is absorbed between the two.", "The transition across r²SCAN's least direct gap, at the zone-boundary point k = (0, 0, 0.5), is weak: its Kane energy 2|p|²/m is 0.39 eV, as a mean over polarisations. The first transition at that point whose mean Kane energy is 1 eV or more lies 1.16 eV higher.", "Some polarisation reaches 1 per μm at 1.44 eV, and at 1.72 eV all of them do, a spread of 0.28 eV. The first polarisation lies at 15° from c and the last at 35° from a, 83° apart.", "Up to 8 eV, the mean ε₂, smoothed, has a peak of 14 at 5.6 eV.", "Light of 589 nm lies above the direct gap, so the index there is the real part of a complex one, which we haven't tested and which can change fast with the wavelength. The mean index rises by 0.1480 from 656 to 486 nm, for an Abbe number of 18.1, which doesn't count, since the crystal absorbs at or near those wavelengths.", "Sunlight (AM1.5G) offers 66.0 mA/cm² above the band gap of 0.53 eV, of which a film 500 nm thick on a mirror, with no reflection at its front, absorbs 29.5 by direct transitions. With only the radiative loss of a perfect absorber with that gap, a film's efficiency would be 6.6%. With so indirect a gap a real film also absorbs with a phonon's help, as silicon does, and could be far more efficient.", "The remaining notes are on the crystal's structure and ground state.", "In r²SCAN, a gap as narrow as this crystal's is often half the real one, or less."], "on_the_method": {"known_error": "We have no test with 4f electrons held in the core, and in our tests on 54 other crystals with direct gaps over 1.2 eV, it missed the refractive index measured below the gap by 3% on average."}}, "run_times": {"this_property": ["Our DFT code, HSE06 single point with band energies (12 atoms, 72 k-points, bands at 1 k-point): 91 s on 16 vCPUs (AMD EPYC).", "Our DFT code, r²SCAN single point with independent-particle optics, 2 runs (12 atoms, 126 k-points): 17 s (1 k-point for the optics, 28 empty bands) and 7.0 min (60 empty bands) on 4 vCPUs (AMD EPYC).", "Together these used 54 vCPU-minutes."]}}